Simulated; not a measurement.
{"formula": "La3Ga5HfO14", "space_group": "P321", "property": "band gap", "method": {"name": "HSE06, without phonons or spin–orbit coupling, but for the values that name the coupling", "program": "dft"}, "notes": ["HSE06's band edges were sought on its k-mesh, at points where the ground state's bands lie at or near their edges, and where its own levels pointed to a narrower gap. So a place that symmetry doesn't fix is usually taken from those bands, and is only rough.", "The change that spin–orbit coupling makes to the gap is from HSE06 made self-consistent with it.", "Coordinates of k are in the reciprocal axes of the conventional cell."], "structure": {"cell": {"a": 8.297, "c": 5.16}, "sites": [["La", "3e", 0.4264, 0, 0], ["Ga", "2d", "1/3", "2/3", 0.469], ["Ga", "3f", 0.7536, 0, 0.5], ["Hf", "1a", 0, 0, 0], ["O", "2d", "1/3", "2/3", 0.8185], ["O", "6g", 0.0829, 0.2281, 0.7568], ["O", "6g", 0.1469, 0.6879, 0.3034]], "relaxed_in": "r²SCAN", "starting_structure": "a calculated one from the Materials Project"}, "values": {"band_gap_eV": 5.58, "gap_type": "indirect, but nearly direct", "valence_top_at": "near k = (0, 0, 0.44)", "conduction_bottom_at": "Γ", "least_direct_gap_eV": 5.61, "least_direct_gap_at": "Γ", "band_gap_with_spin_orbit_eV": 5.57, "gap_type_with_spin_orbit": "indirect", "least_direct_gap_with_spin_orbit_eV": 5.61}, "ground_state": {"method": "r²SCAN", "program": "dft", "energy_above_hull_meV_per_atom": 2, "band_gap_eV": 4.52, "band_gap_with_spin_orbit_eV": 4.51, "magnetic_order": "none"}, "notes_on_the_results": {"on_the_method": {"known_error": "In our tests on crystals other than halides to which it gave 4 to 6 eV, HSE06 missed 14 measured band gaps by 0.4 eV on average, nearly always too narrow, and 28 edges of absorption by as much, either way."}}, "run_times": {"this_property": ["HSE06 single point with band energies, 2 runs (23 atoms): 31 s (16 k-points, bands at 1 k-point) and 79 s (36 k-points, bands at 4 k-points) on 16 vCPUs (AMD EPYC).", "HSE06+SOC single point with band energies (23 atoms, 16 k-points, bands at 1 k-point): 3.1 min on 32 vCPUs (AMD EPYC).", "Together these used 2.1 vCPU-hours."]}}